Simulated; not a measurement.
{"property": "capture of carriers at a defect's level", "host": "wurtzite GaN", "formula": "GaN", "space_group": "P6_3mc", "defect": "Cd on a site of Ga next to an interstitial Ga", "symbol": "Cd_Ga–Ga_i", "level": "(+1/0)", "series": ["Capture at the levels of Cd_Ga–Ga_i in wurtzite GaN", "Capture at the (+1/0) level of Cd_Ga in wurtzite GaN, alone and with a neighbouring defect", "Capture at the (+1/0) level of Ga_i in wurtzite GaN, alone and with a neighbouring defect"], "method": "Every value is calculated by DFT, and not measured, in our plane-wave PAW DFT code. Each is under its method's name: the screened hybrid HSE06; DD-r²SCAN, which is r²SCAN with a share of 1/ε∞ = 0.184 of unscreened exact exchange; the middle-range hybrid HISS; or plain r²SCAN, whose gap is too narrow. The cell has 156 sites, on r²SCAN's lattice, with one mean-value k-point and smooth cutoffs centred on 480 eV (HSE06 and HISS) and 510 eV (DD-r²SCAN and r²SCAN). Each charge's start came from a search of many sites, shapes and spins in r²SCAN and HSE06, on an earlier build. HSE06 relaxed those starts. To find two states that a downhill path joins, one charge's structure is then given the other charge and relaxed. Each method relaxed both states at those spins, and followed each along the line through the minima, with closed shells kept unpolarised. Lower electronic states were searched for at both minima's structures, and not at the other points. The points take a looser SCF tolerance than the default, which moved a test's energy by under 0.2 meV. Where the carrier leaves its orbital on the defect, the difference of the two curves is extended as a straight line. Levels have Kumagai and Oba's correction (Phys. Rev. B 89, 195205), and count from that method's own band edges. The ions beyond the cell are added, as a second vibration that a point charge displaces, to the relaxation energies, Huang–Rhys factors, light, barriers and cross-sections. Cross-sections follow Alkauskas, Yan and Van de Walle (Phys. Rev. B 90, 075202), on each method's anharmonic curves. All take HSE06's electron–phonon coupling with the bands within 26 meV of the edge, uncorrected for the cell's charge, and a point charge's Sommerfeld factor at HSE06's harmonic mean mass. That analysis is by our own code. There is no spin–orbit coupling, dispersion term, vibrational entropy or narrowing of the gap by vibrations.", "lab_check": {"result": "This kind missed most of the marks that were set before it was compared with measurements. Only its levels passed. The figures are HSE06's, mostly for Si, Ge and GaN, and no gate oxide or silicon nitride was checked.", "levels": "Passed in HSE06 and DD-r²SCAN, and missed in the other two. 55 of 57 were found, and missed by 0.13 eV on average (10% of the gap), and by up to 0.67. DD-r²SCAN's missed by 0.13, HISS's by 0.18 and r²SCAN's by 0.28. Differences within a host missed by 0.14 eV, which is 90% of their mean size, though those over 0.2 eV had the right sign in 93% of pairs. The only three in oxides (Ga₂O₃ and ZnO) were all about 0.4 eV too shallow (34 to 71% of their depth). HSE06's gaps of GaN and AlN are 8% too narrow, and the other hybrids' 5 to 16% too wide. Oxides' gaps may be further off.", "relaxation_energies": "Missed. 20 were too large by 0.17 eV on average (53% of the measured mean), as an offset and not a factor, and the other hybrids' were larger still. In GaN about 0.07 eV of that comes from how the measured ones are defined. Changes within a host were good to 28%, and those over 0.1 eV had the right sign in 96% of pairs. Ten phonon energies were 37% too low, largely as they leave out the ions beyond the cell.", "light": "Missed. All 16 energies were too low, by 0.45 eV on average (17%; DD-r²SCAN's missed by 12% and HISS's by 11%) and by up to 1.3 in ZnO, though changes over 0.2 eV within a host all had the right sign. Ten widths in GaN were within 11% on average, but their order was unreliable.", "cross_sections": "Missed badly. 30 of 44 got a value. The 16 that release under three times their relaxation energy were off by a median factor of 10, and by up to 10⁵. The other 14 were off by a median factor of about 6,000, and by up to 10¹⁰ or more, nearly all too low, as were all 7 at attractive centres.", "barriers": "Missed. The cross-sections' own had a value for only 11, which missed by 0.02 eV on average, or as much as their size. Of the 16 classical barriers on the curves, 8 were under 0.1 eV, and the rest were 0.12 to 2.3 eV. So a high barrier or a small cross-section here doesn't show that the real capture is slow."}, "known_error": "A random sample, of 69 levels of 25 defects, was repeated in HSE06 in a cell about twice as large, at one k-point. In gaps over 2 eV the levels moved by 0.3% of the gap on average, the relaxation energies by 1.5% of their mean and the barriers by 5% of theirs. In narrower gaps those were 1.3%, 7% and 27%, the last mostly in a few cases. Cross-sections typically moved under twofold, but at worst by over 10⁵ (in Ge). By the later, fuller set of those repeats, about one in nine distances between the minima, and one in seven Huang–Rhys factors, moved by 10% or more. Searching 26 crossings in all coordinates changed their barriers by about 20% of their mean, and lowered 5 by over 0.1 eV. In a small cell, VASP's HSE06 repeated 172 sums of the two relaxation energies to 0.3% of their mean in the wider gaps, and to 0.5% in the narrower. In one more it ended in another electronic state, and was 55% higher. A barrier that rests on an extended curve is rough. Searching 61 defects again, with three times the random moves, found a lower state at 7 of their 183 stable charges (4%).", "definitions": "Q is the mass-weighted distance along the straight line from the higher charge's minimum (x = 0) to the lower's (x = 1). A charge's relaxation energy is its energy at the other's structure above its own minimum. Its phonon energy is from the cell's curvature along Q about that minimum, and its Huang–Rhys factor counts the phonons in its relaxation. A barrier on the curves is the least classical energy at which the two states meet, with the carrier at its band's edge. Tunnelling or a crossing off the line can make a real activation energy far lower, and a repulsive centre's field adds to it. Marcus's is (released − λ)²/4λ, for the mean relaxation energy λ, where the two are within twofold. A capture is inverted if it releases more than the final charge's relaxation energy. Light's energies are vertical ones, between the level and that band's edge. They're given where they lie in the gap and both charges keep the carrier on the defect, and don't show that it glows. A width is at half height, for a Gaussian. It takes one vibration along the line for all those in the cell, and so is narrower than they would give wherever soft and stiff ones both take part. A cross-section is for direct capture by many phonons alone, into one final structure, and is the coefficient over √(3kT/m), with the density-of-states mass. It leaves out capture through excited or hydrogen-like states, other vibrations, Auger capture and light, so a real one can be far larger. The carrier is taken to be in its band, though many oxides trap holes by themselves. A host's atom between the sites, with an empty site beside it, has sometimes just swung aside by about 1 Å, with its bonds whole. A small v is a vacancy.", "notes_with_values_in_HSE06_unless_they_name_another_method": ["Some of these results are doubtful; see the notes after them."], "band_gap_eV": {"HSE06": 3.21, "DD-r²SCAN": 3.69, "HISS": 4.06, "r²SCAN": 2.36}, "level_above_valence_band_eV": {"HSE06": 2.58, "DD-r²SCAN": 2.83, "HISS": 2.92, "r²SCAN": 2.07}, "distance_between_the_minima_u½Å": {"HSE06": 6.95, "DD-r²SCAN": 6.89, "HISS": 6.79, "r²SCAN": 6.92}, "longest_move_of_an_atom_Å": {"HSE06": 0.74, "DD-r²SCAN": 0.73, "HISS": 0.72, "r²SCAN": 0.73}, "part_of_each_relaxation_energy_from_ions_beyond_the_cell_eV": 0.14, "states": [{"charge": 1, "net_spin_μB": 1, "structure_in_HSE06": "One Ga lies between the sites, with 3 N at 1.92 to 1.99 Å, 5 Ga at 2.44 to 2.51 Å and 1 Cd at 2.52 Å. One Cd lies 0.40 Å from a 4-fold site of Ga, with 4 N at 2.07 to 2.40 Å and 1 Ga at 2.52 Å. Those two atoms are 2.52 Å apart.", "relaxation_energy_eV": {"HSE06": 1.19, "DD-r²SCAN": 1.21, "HISS": 1.23, "r²SCAN": 1.13}, "phonon_energy_meV": {"HSE06": 24, "DD-r²SCAN": 23, "HISS": 23, "r²SCAN": 24}, "Huang_Rhys_factor": {"HSE06": 46.0, "DD-r²SCAN": 47.0, "HISS": 48.0, "r²SCAN": 43.0}}, {"charge": 0, "net_spin_μB": 0, "structure_in_HSE06": "One Ga lies between the sites, with 3 N at 1.92 to 2.06 Å, 5 Ga at 2.28 to 2.60 Å and 1 Cd at 2.71 Å. One Cd lies on a 4-fold site of Ga, with 4 N at 2.11 to 2.28 Å and 1 Ga at 2.71 Å. Those two atoms are 2.71 Å apart. Of the host's other atoms, these have drawn apart: Ga–N from 1.95 to 3.16 Å.", "relaxation_energy_eV": {"HSE06": 0.84, "DD-r²SCAN": 0.91, "HISS": 1.15, "r²SCAN": 0.64}, "phonon_energy_meV": {"HSE06": 20, "DD-r²SCAN": 21, "HISS": 22, "r²SCAN": 19}, "Huang_Rhys_factor": {"HSE06": 36.0, "DD-r²SCAN": 38.0, "HISS": 47.0, "r²SCAN": 27.0}}], "electron_capture": {"reaction": "Cd_Ga–Ga_i(+1) + e⁻ → Cd_Ga–Ga_i(0)", "centre": "attractive", "energy_released_eV": {"HSE06": 0.64, "DD-r²SCAN": 0.86, "HISS": 1.14, "r²SCAN": 0.29}, "barrier_on_the_curves_eV": {"HSE06": 0.05, "DD-r²SCAN": 0.0, "HISS": 0.0}, "Marcus's_barrier_eV": {"HSE06": 0.03, "DD-r²SCAN": 0.01, "HISS": 0.0, "r²SCAN": 0.1}, "absorbed_light_that_frees_the_carrier_eV": {"HSE06": 1.82, "DD-r²SCAN": 2.07, "HISS": 2.37, "r²SCAN": 1.42}, "doubts_on_the_cross_section": "A value over 2.1e-13 cm² passes what s-wave scattering allows at 300 K, so it only shows that the capture is very fast.", "direct_multiphonon_cross_section_at_300_K_cm²": {"HSE06": 1.4e-12, "DD-r²SCAN": 5.5e-12, "HISS": 4.8e-12, "r²SCAN": 1.9e-14}, "its_range_among_the_hybrids_in_decades": 0.6, "in_HSE06": {"coupling_eV_per_u½Å": 0.087, "coupling_taken_at": "Cd_Ga–Ga_i(0)", "Sommerfeld_factor_at_300_K": 7.4, "coefficient_at_300_K_cm³_per_s": 3.6e-05, "cross_section_cm²": {"150 K": 2e-12, "450 K": 1.1e-12}, "its_activation_energy_near_300_K_eV": -0.01}}, "hole_capture": {"reaction": "Cd_Ga–Ga_i(0) + h⁺ → Cd_Ga–Ga_i(+1)", "centre": "neutral", "energy_released_eV": {"HSE06": 2.58, "DD-r²SCAN": 2.83, "HISS": 2.92, "r²SCAN": 2.07}, "Marcus's_barrier_eV": {"HSE06": 0.6, "DD-r²SCAN": 0.74, "HISS": 0.63, "r²SCAN": 0.4}, "emitted_light_eV": {"HSE06": 1.39, "DD-r²SCAN": 1.62, "HISS": 1.69, "r²SCAN": 0.95}, "its_width_at_0_K_eV": {"HSE06": 0.37, "DD-r²SCAN": 0.37, "HISS": 0.38, "r²SCAN": 0.35}, "direct_multiphonon_cross_section_at_300_K_cm²": {"HSE06": 1.6e-23, "DD-r²SCAN": "under 1e-24", "HISS": "under 1e-24", "r²SCAN": 3.7e-20}, "in_HSE06": {"coupling_eV_per_u½Å": 0.0099, "coupling_taken_at": "Cd_Ga–Ga_i(0)", "Sommerfeld_factor_at_300_K": 1.0, "coefficient_at_300_K_cm³_per_s": 1.6e-16, "cross_section_cm²": {"150 K": 1.2e-24, "450 K": 1.6e-22}, "its_activation_energy_near_300_K_eV": 0.13}}, "agreement_between_methods": {"the_level_lies": {"in the gap's upper half": "HSE06, DD-r²SCAN, HISS and r²SCAN"}, "the_lower_barrier_on_the_curves_is": {"the electron's": "HSE06, DD-r²SCAN, HISS and r²SCAN"}, "the_electron's_capture_is": {"not inverted": "HSE06, DD-r²SCAN, HISS and r²SCAN"}, "the_hole's_capture_is": {"inverted": "HSE06, DD-r²SCAN, HISS and r²SCAN"}, "range_of_λ_among_the_hybrids_as_percent_of_its_mean": 16}, "atoms_in_HSE06": {"orbital_that_takes_the_carrier": "By Löwdin's projections at x = 0.43 and one k-point, which can make like atoms differ, it has 27% on Ga1 (mostly s), 13% on N3 (mostly p), 8% on N8 (mostly p), 8% on N7 (mostly p) and 6% on Ga4 (mostly p), and 7% on the half of the atoms that is furthest from the defect.", "bonds_and_near_distances_that_change_most_Å_from_+1_to_0": ["Ga4–N3 2.147 → 3.156", "Ga7–N3 3.221 → 2.384", "Ga4–Ga1 2.502 → 2.278", "Ga1–Cd1 2.516 → 2.705", "Ga2–Ga1 2.444 → 2.599", "Ga3–Ga1 2.446 → 2.599"], "columns": "atom | place at x = 0, in Å from the defect's middle | move to x = 1, in Å | moments at x = 0 and 1, in μB | Bader charges likewise", "nearest_atoms": ["Ga1 | 0.90 0.52 -0.72 | 0.41 0.23 0.02 | 0.29 0.00 | 1.12 0.86", "Cd1 | -0.90 -0.52 0.72 | 0.14 0.08 -0.11 | 0.00 0.00 | 0.95 0.98", "N1 | 1.17 -1.32 -0.21 | 0.04 0.07 -0.03 | 0.07 0.00 | -1.65 -1.67", "N2 | -0.56 1.67 -0.21 | 0.07 0.00 -0.03 | 0.07 0.00 | -1.65 -1.67", "N3 | 2.54 1.46 -0.11 | -0.03 -0.01 0.74 | 0.07 0.00 | -1.70 -1.72", "N4 | -2.47 -1.42 -0.28 | 0.04 0.03 0.02 | 0.00 0.00 | -1.62 -1.64", "N5 | -0.61 -0.36 2.77 | -0.01 0.00 -0.04 | 0.00 0.00 | -1.64 -1.65", "Ga2 | -0.66 1.56 -2.29 | 0.03 -0.01 0.04 | 0.04 0.00 | 1.64 1.67", "Ga3 | 1.02 -1.35 -2.29 | 0.01 0.04 0.04 | 0.04 0.00 | 1.64 1.67", "Ga4 | 2.60 1.50 -2.26 | -0.13 -0.07 -0.27 | 0.04 0.00 | 1.63 1.37", "Ga5 | 2.77 -0.47 0.62 | 0.00 -0.06 0.15 | 0.01 0.00 | 1.65 1.65", "Ga6 | 0.98 2.63 0.62 | -0.06 0.03 0.15 | 0.01 0.00 | 1.65 1.65", "N6 | -0.64 -0.37 -2.78 | 0.03 0.02 0.01 | 0.07 0.00 | -1.66 -1.67", "N7 | 2.63 -0.38 -2.82 | 0.00 -0.11 -0.16 | 0.06 0.00 | -1.67 -1.68", "N8 | 0.99 2.46 -2.82 | -0.10 0.06 -0.16 | 0.06 0.00 | -1.67 -1.68", "Ga7 | 2.58 1.49 3.11 | -0.01 -0.01 -0.10 | 0.00 0.00 | 1.70 1.73"]}, "curves_in_HSE06": {"columns": "x | Q in u½Å | the cell's energy in eV above its own minimum, of Cd_Ga–Ga_i(+1) | of Cd_Ga–Ga_i(0). Brackets mark a point that the curve leaves out, as one charge's electrons are changing their state there or before it, and a dash one that wasn't obtained.", "points": ["-0.56 | -3.91 | 2.689 | (3.578)", "-0.46 | -3.20 | 1.467 | (2.341)", "-0.34 | -2.36 | 0.628 | (1.475)", "-0.27 | -1.86 | 0.341 | (1.167)", "0.00 | 0.00 | 0.000 | 0.700", "0.14 | 0.99 | 0.046 | 0.628", "0.29 | 1.99 | 0.143 | 0.557", "0.43 | 2.98 | 0.257 | 0.447", "0.57 | 3.97 | 0.387 | 0.302", "0.71 | 4.96 | 0.547 | 0.155", "0.86 | 5.96 | 0.759 | 0.044", "1.00 | 6.95 | 1.042 | 0.000", "1.26 | 8.77 | 1.805 | 0.194", "1.63 | 11.32 | 3.687 | 1.464", "1.79 | 12.43 | (5.066) | 2.686"]}, "host_crystal": {"primitive_cell_Å": ["3.1839 0.0000 0.0000", "-1.5920 2.7574 0.0000", "0.0000 0.0000 5.1846"], "supercell_matrix": [[3, -1, 1], [-2, -3, 2], [1, -2, -2]], "nearest_image_Å": 12.6, "means_over_directions_in_r²SCAN": {"optical_permittivity": 5.43, "static_permittivity": 9.95, "mean_longitudinal_optical_phonon_meV": 91}, "masses_of_one_band_and_valley_in_HSE06": {"electron": {"density_of_states": 0.2, "harmonic_mean": 0.2}, "hole": {"density_of_states": 1.4, "harmonic_mean": 0.51}}}, "notes_on_the_results": {"notes_with_values_in_HSE06_unless_they_name_another_method": ["This Cd_Ga–Ga_i(+1) lies 0.04 eV above the lowest that was found at that charge. The level between the two charges' lowest states is at 2.61 eV from the valence band's edge.", "Cd_Ga–Ga_i(+1) is never the lowest charge (a negative U), by at least 0.13 eV: +2 and 0 are equal at 2.74 eV from the valence band's edge.", "In HSE06, DD-r²SCAN, HISS and r²SCAN an atom moves by over 0.6 Å, so one straight vibration describes the change only roughly."]}, "run_times": ["HSE06 relaxation and search for lower electronic states in our DFT code, 3 runs (157 atoms): 22 to 29 s each on one H100.", "HSE06 in our DFT code: both charges' relaxations, the points of both curves, and the searches for lower electronic states (157 atoms): 211 s on one H100.", "HSE06 relaxation of the perfect supercell, and band edges in the primitive cell, in our DFT code (156 atoms): 19 s on one H200.", "HSE06 electron–phonon couplings with the band edges in our DFT code (157 atoms): 111 s on one H100.", "DD-r²SCAN in our DFT code: both charges' relaxations, the points of both curves, and the searches for lower electronic states (157 atoms): 241 s on one H100.", "DD-r²SCAN relaxation of the perfect supercell, and band edges in the primitive cell, in our DFT code (156 atoms): 17 s on one H200.", "HISS in our DFT code: both charges' relaxations, the points of both curves, and the searches for lower electronic states (157 atoms): 240 s on one H100.", "HISS relaxation of the perfect supercell, and band edges in the primitive cell, in our DFT code (156 atoms): 28 s on one H200.", "r²SCAN in our DFT code: both charges' relaxations, the points of both curves, and the searches for lower electronic states (157 atoms): 1,067 s on 32 vCPUs (AMD EPYC 9755).", "r²SCAN relaxation of the perfect supercell, and band edges in the primitive cell, in our DFT code (156 atoms): 12 s on one H200."]}